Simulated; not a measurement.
{"formula": "NaLiMgSe2", "space_group": "P3m1", "property": "refractive index and optical absorption", "method": {"name": "r²SCAN by independent particles, moved to HSE06's gap, without excitons, local fields, phonons or spin–orbit coupling", "program": "dft", "known_error": "In our tests on 54 crystals with direct gaps over 1.2 eV, it missed the refractive index measured below the gap by 3% on average, while Abbe numbers were about a quarter too high, and absorption near the edge was often only half the measured."}, "notes": ["The onsets share the error of HSE06's gap. In our tests on 150 semiconductors to which it gave 1 to 4 eV, HSE06 missed the measured gap by 0.3 eV on average, and was up to about 1 eV too narrow in ionic ones.", "The remaining notes are on the crystal's structure and ground state.", "The gap in r²SCAN is typically 20 to 30% too narrow, by our tests."], "caution": "Some of these results are doubtful; see the notes after them.", "values": {"refractive_index_at_long_wavelengths": 2.07, "electronic_permittivity": 4.28, "refractive_index_at_589_nm": 2.16, "refractive_index_at_589_nm_by_polarisation": {"across c": 2.14, "along c": 2.18}, "birefringence_at_long_wavelengths": 0.03, "birefringence_at_589_nm": 0.039, "abbe_number": 17, "onset_of_direct_absorption_at_1_per_μm_eV": 3.29, "onset_above_band_gap_eV": 0.19, "onset_of_direct_absorption_at_10_per_μm_eV": 4.66, "direct_absorption_at_589_nm_per_μm": 0, "efficiency_of_an_ideal_solar_cell_0.5_μm_thick_by_direct_absorption_percent": 2.4}, "structure": {"cell": {"a": 4.255, "c": 7.11}, "sites": [["Na", "1a", 0, 0, 0], ["Li", "1b", "1/3", "2/3", 0.315], ["Mg", "1c", "2/3", "1/3", 0.5903], ["Se", "1b", "1/3", "2/3", 0.7135], ["Se", "1c", "2/3", "1/3", 0.2338]], "relaxed_in": "r²SCAN", "starting_structure": "a calculated one, made by putting other elements into a structure from the Materials Project or the Crystallography Open Database and relaxing it with the learned potential PET-OMat"}, "ground_state": {"method": "r²SCAN", "program": "dft", "energy_above_hull_meV_per_atom": 0, "magnetic_order": "none"}, "notes_on_the_results": {"notes": ["Every transition is moved up by 0.28 eV, which makes the least direct gap 3.10 eV, as in HSE06. That is also its band gap.", "The transition across r²SCAN's least direct gap, at Γ, is allowed: its Kane energy 2|p|²/m is 2.33 eV, as a mean over polarisations (3.5 across c and 0.00 along c). That is summed over the 2 transitions within about 0.03 eV of the lowest.", "Some polarisation reaches 1 per μm at 3.19 eV, and at 3.38 eV all of them do, a spread of 0.19 eV. By axis, it is first reached at 3.19 eV across c and 3.38 eV along c.", "Up to 10 eV, the mean ε₂, smoothed by 0.1 eV, has peaks of 12 at 6.0 eV, 7.9 at 6.9 eV and 9.0 at 7.7 eV.", "Sunlight (AM1.5G) offers 1.3 mA/cm² above the band gap of 3.10 eV, of which a film 500 nm thick on a mirror, with no reflection at its front, absorbs 0.9. With only the radiative loss of a perfect absorber with that gap, a film's efficiency would be 2.4%.", "Spin–orbit coupling, which is left out, narrows the least direct gap by 0.13 eV, and may move the onsets by as much."]}, "run_times": {"this_property": ["HSE06 single point (5 atoms, 108 k-points): 11 s on 16 vCPUs (AMD EPYC).", "r²SCAN single point with independent-particle optics (5 atoms, 196 k-points, 49 bands, k·p interpolation between the k-points): 27 s on 4 vCPUs (Intel Xeon).", "r²SCAN single point with independent-particle optics (5 atoms, 196 k-points, 1 k-point for the optics, 11 empty bands): 12 s on 4 vCPUs (Intel Xeon).", "Together these used 5.5 vCPU-minutes."]}}